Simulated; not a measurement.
{"title": "On LaCl₃(10-10), one La atom takes 3 OiPr in exchange for the surface's halide", "sort": "ligand exchange", "process": "A model of a step in thermal atomic layer etching. Materials and reagents are varied systematically, so this pair needn't be a known or workable etch.", "surface": "LaCl₃(10-10). The reacting atom is one of the top La atoms, chosen for its low coordination. It starts with 8 Cl as neighbours, of which no Cl is terminal.", "notation": "Each energy is that of its equation's right side less the left, so it's negative where energy is released. What isn't in square brackets is a gas. OiPr is isopropoxide.", "series": [{"series": "On LaCl₃(10-10), one La atom takes 3 of an anionic ligand in exchange for the surface's halide", "what_changes": "the ligand", "here": "OiPr"}, {"series": "On LaCl₃(10-10), one La atom takes one OiPr after another", "what_changes": "their number", "here": 3}, {"series": "On chlorides, heavier halides and chlorinated surfaces, a metal atom takes as many OiPr as its valence", "what_changes": "the surface", "here": "LaCl₃(10-10)"}], "method": {"slab": "The slab was cut from the crystal, at r²SCAN+rVV10's lattice, as a stoichiometric and nonpolar one whose ending the learned potential PET-MAD chose. Both its sides were relaxed in r²SCAN+rVV10 before its lowest atoms were held. For this record DFT relaxed all but the 24 held atoms of the slab's 96 (La₂₄Cl₇₂), in a periodic cell of 14.92 by 15.09 Å at 60° (1.96 nm²) that is 32.5 Å high.", "dft": "Plane-wave PAW DFT in our DFT code, with a cutoff of 570 eV (around which the plane waves fade out), the Γ point alone, Gaussian smearing of 0.02 eV and a dipole correction. Each gas is one molecule in a box, at the same cutoff. Structures were converged on r²SCAN+rVV10's own forces, to 0.03 eV/Å unless a doubt says otherwise, by our optimiser, in which a learned potential only chooses the next point. Each energy is then a single point with a search for lower electronic states, magnetic ones included. The values in HSE06-D3(BJ), rev-vdW-DF2, RPBE and ωB97M-V are such single points on r²SCAN+rVV10's structures, and not those methods' own minima or saddles. RPBE has no dispersion term, so can put a state that dispersion binds, as it does a large adsorbed molecule, far too high.", "search": "Each changed surface was searched with the potential PET-MAD-S 1.6, learned from r²SCAN without spin, with D3(BJ) added, in 432 to 480 relaxations from random starts, short hot dynamics, ligands placed anew and hops of anions. Only forms in which every ligand is whole and bonded to the reacting atom, and no other metal atom has moved by over 1.6 Å, were counted. Those counts include a deeper search, from new starts and with more moves of anions, for the surface with 2 OiPr on its La atom and 2 Cl fewer, the surface with 3 OiPr on its La atom and 3 Cl fewer and the surface without its La atom and 3 Cl. The vacancy was also searched without the limit on moves, which gained 0.1 eV at most. Molecules' shapes and spins were searched with the learned potential OrbMol-v2. DFT relaxed the lowest one or few of each, and its own lowest is given. A lower form may exist.", "crystal": "The bulk crystal is LaCl₃ in the space group P6_3/m, relaxed in r²SCAN+rVV10, with a 4×4×5 mesh of k-points."}, "known_errors": ["This sort missed our check against the temperatures at which chlorosilanes and TiCl₄ begin to etch fluoride powders, which tests only an order. Over 17 cases, the energy of an atom's whole removal from one flat face in r²SCAN+rVV10 put 28 of 38 like pairs (74%) in the measured order, where the mark was 75% and chance gives 50%. Those cases rest on seven slabs, and no other ligand or sort of surface was tested.", "A search with twice the effort and another seed led DFT to a form of one of the changed surfaces over 0.1 eV lower in 11 of 46 repeated cases (by up to 1.33 eV). Those repeats were made without any deeper search. On halides, slabs with 1.5 to 2.1 times the atoms changed 12 cases' energies by 0.076 eV on average (2.1% of their mean size), and by at most 0.22. VASP, on the same structures and where it found the same total moments, changed 26 cases' energies by 0.035 eV on average (1.3% of their mean size), and by at most 0.18. A finer k-mesh changed 24 cases' energies by 0.007 eV on average (0.2% of their mean size), and by at most 0.08.", "With two or more ligands on the atom, one search alone can miss a far lower form. ", "Molecules and crystals passed our check of the changes between like cases, against measured or tabulated enthalpies, which include the vibrations that these energies lack. r²SCAN+rVV10's mean errors, with their shares of the enthalpies' mean size, were 0.17 eV (5%) for 19 sublimations of halides, 0.10 eV (9%) for 13 gaseous dimers and adducts, 0.31 eV (33%) for 9 gas reactions that each exchange two to four F for Cl (half of it from InF₃ alone) and 0.33 eV (35%) for 4 reactions that form gaseous acetylacetonates. In the first two groups its values mostly lie above the enthalpies. On r²SCAN+rVV10's structures the four shares were 4, 8, 50 and 52% in HSE06-D3(BJ); 11, 10, 39 and 46% in rev-vdW-DF2; 43, 42, 41 and 53% in RPBE; 4, 5, 35 and 24% in ωB97M-V.", "Energies are electronic ones, extrapolated to no smearing, with no zero-point, thermal or entropy terms and no spin–orbit coupling. They hold for this slab and coverage, and the slab's size wasn't varied for this case.", "These are differences between minima. No barrier was calculated, nor any decomposition of the ligands, and each gas is the one written molecule, though some would condense or form larger ones."], "values": [{"quantity": "energy to take up the last ligand from its acid", "definition": "[the surface with 2 OiPr on its La atom and 2 Cl fewer] + iPrOH → [the surface with 3 OiPr on its La atom and 3 Cl fewer] + HCl", "eV": {"r²SCAN+rVV10": 0.67, "HSE06-D3(BJ)": 0.73, "rev-vdW-DF2": 0.62, "RPBE": 1.13, "ωB97M-V": 0.64}, "agreement": "The 4 methods with dispersion agree on the sign, and span 0.11 eV, or 16% of r²SCAN+rVV10's value. RPBE, without dispersion, has the same sign as r²SCAN+rVV10."}, {"quantity": "energy for the atom to leave with its ligands", "definition": "[the surface with 3 OiPr on its La atom and 3 Cl fewer] → [the surface without its La atom and 3 Cl] + La(OiPr)₃", "eV": {"r²SCAN+rVV10": 5.23, "HSE06-D3(BJ)": 5.23, "rev-vdW-DF2": 4.61, "RPBE": 0.79, "ωB97M-V": 5.89}, "agreement": "The 4 methods with dispersion agree on the sign, and span 1.28 eV, or 24% of r²SCAN+rVV10's value. RPBE, without dispersion, has the same sign as r²SCAN+rVV10."}, {"quantity": "energy for the atom to leave as its plain halide", "definition": "[the starting surface] → [the surface without its La atom and 3 Cl] + LaCl₃", "eV": {"r²SCAN+rVV10": 4.93, "HSE06-D3(BJ)": 5.1, "rev-vdW-DF2": 4.51, "RPBE": 2.21, "ωB97M-V": 5.44}, "agreement": "The 4 methods with dispersion agree on the sign, and span 0.93 eV, or 19% of r²SCAN+rVV10's value. RPBE, without dispersion, has the same sign as r²SCAN+rVV10."}, {"quantity": "energy of the whole removal from this site", "definition": "[the starting surface] + 3 iPrOH → [the surface without its La atom and 3 Cl] + La(OiPr)₃ + 3 HCl", "eV": {"r²SCAN+rVV10": 6.72, "HSE06-D3(BJ)": 6.91, "rev-vdW-DF2": 5.99, "RPBE": 4.03, "ωB97M-V": 7.21}, "agreement": "The 4 methods with dispersion agree on the sign, and span 1.22 eV, or 18% of r²SCAN+rVV10's value. RPBE, without dispersion, has the same sign as r²SCAN+rVV10."}, {"quantity": "energy of the whole removal from the bulk crystal", "definition": "[one La atom's share of the bulk crystal] + 3 iPrOH → La(OiPr)₃ + 3 HCl", "eV": {"r²SCAN+rVV10": 5.28, "HSE06-D3(BJ)": 5.47, "rev-vdW-DF2": 4.67, "RPBE": 3.31, "ωB97M-V": 5.57}, "agreement": "The 4 methods with dispersion agree on the sign, and span 0.90 eV, or 17% of r²SCAN+rVV10's value. RPBE, without dispersion, has the same sign as r²SCAN+rVV10."}], "states": {"about": "All of these are r²SCAN+rVV10's, unless a key names another method. An atom's number is its place in the cell, and a bonded neighbour is any atom within about 1.3 times the sum of the covalent radii. A slab's gap and edges are those of the whole thin slab at its k-points, surface states and underside included, so they aren't the material's own. Where a molecule has no bound empty level, its LUMO is a state of its box. The dipole is the whole cell's, and is positive where its positive end is on top. Numbers differ from state to state. Positions are those of the reacting atom, its ligands and their bonded neighbours, or of the atoms around a vacancy, with the vacuum along +z.", "each": [{"state": "the starting surface", "formula": "La₂₄Cl₇₂", "bonded_neighbours_Å": {"La22": "8 Cl at 2.87 to 3.00"}, "bonds_that_tie_it_to_the_surface_Å": {"La22": [2.87, 2.87, 2.89, 2.93, 2.95, 2.95, 3.0, 3.0]}, "bader_charges_e": {"La22": 2.14}, "gap_eV": {"r²SCAN+rVV10": 4.34, "HSE06-D3(BJ)": 5.71}, "band_edges_from_the_vacuum_eV": {"r²SCAN+rVV10": {"highest_filled": -8.01, "lowest_empty": -3.68}, "HSE06-D3(BJ)": {"highest_filled": -8.57, "lowest_empty": -2.87}}, "dipole_e_Å": -0.01, "positions_Å": "La22 11.19 1.09 16.20; Cl56 10.42 -1.09 14.37; Cl57 13.23 -1.09 16.48; Cl65 12.98 1.09 13.88; Cl75 10.42 3.28 14.37; Cl76 13.23 3.28 16.48; Cl77 8.31 1.09 15.90; Cl85 10.32 -1.09 17.85; Cl89 10.31 3.28 17.85"}, {"state": "the surface with 2 OiPr on its La atom and 2 Cl fewer", "formula": "La₂₄C₆H₁₄O₂Cl₇₀", "other_starts_relaxed_by_dft_lie_higher_by_eV": [0.1, 0.12], "bonded_neighbours_Å": {"La22": "O106 2.41, O95 2.64, Cl64 2.91, Cl56 2.92, Cl83 2.93, Cl87 3.02, Cl74 3.10, Cl75 3.17, C97 3.08"}, "bonds_that_tie_it_to_the_surface_Å": {"La22": [2.91, 2.92, 2.93, 3.02, 3.1, 3.17]}, "ligands'_bonds_to_metal_atoms_Å": ["OiPr: O95–La14 2.64, O95–La17 2.66, O95–La22 2.64", "OiPr: O106–La14 2.41, O106–La22 2.41"], "rise_from_its_starting_place_Å": 0.03, "bader_charges_e": {"La22": 2.18, "O95": -1.23, "O106": -1.22, "sum over the ligands": -1.38}, "gap_eV": {"r²SCAN+rVV10": 4.06, "HSE06-D3(BJ)": 5.59}, "dipole_e_Å": 0.7}, {"state": "the surface with 3 OiPr on its La atom and 3 Cl fewer", "formula": "La₂₄C₉H₂₁O₃Cl₆₉", "other_starts_relaxed_by_dft_lie_higher_by_eV": [0.02, 0.05, 0.09], "bonded_neighbours_Å": {"La22": "O116 2.45, O105 2.52, O94 2.86, Cl75 2.92, Cl64 2.92, Cl56 2.99, Cl74 3.01, Cl86 3.12, C96 3.16"}, "bonds_that_tie_it_to_the_surface_Å": {"La22": [2.92, 2.92, 2.99, 3.01, 3.12]}, "ligands'_bonds_to_metal_atoms_Å": ["OiPr: O94–La14 2.57, O94–La17 2.61, O94–La22 2.86", "OiPr: O105–La20 2.41, O105–La22 2.52", "OiPr: O116–La14 2.42, O116–La22 2.45"], "rise_from_its_starting_place_Å": 0.04, "bader_charges_e": {"La22": 2.19, "O94": -1.23, "O105": -1.22, "O116": -1.23, "sum over the ligands": -2.09}, "gap_eV": {"r²SCAN+rVV10": 3.92, "HSE06-D3(BJ)": 5.47}, "band_edges_from_the_vacuum_eV": {"r²SCAN+rVV10": {"highest_filled": -6.58, "lowest_empty": -2.66}, "HSE06-D3(BJ)": {"highest_filled": -7.3, "lowest_empty": -1.83}}, "dipole_e_Å": 1.13, "positions_Å": "La14 11.30 -2.98 16.21; La17 14.77 -1.10 14.22; La20 11.21 5.29 16.18; La22 11.24 1.06 16.24; Cl56 10.47 -1.02 14.24; Cl64 12.99 1.14 13.90; Cl74 10.45 3.23 14.30; Cl75 8.34 1.09 15.89; Cl86 13.40 3.31 16.42; O94 13.08 -1.12 16.20; C95 13.77 -1.11 17.48; C96 13.46 0.15 18.28; C97 13.45 -2.35 18.30; H98 14.85 -1.12 17.29; H99 14.10 0.19 19.16; H100 12.43 0.14 18.64; H101 13.69 1.05 17.71; H102 12.42 -2.34 18.67; H103 14.09 -2.38 19.19; H104 13.67 -3.28 17.76; O105 10.65 3.25 17.34; C106 10.61 3.42 18.76; C107 9.21 3.80 19.20; C108 11.64 4.44 19.24; H109 10.89 2.46 19.23; H110 8.96 4.81 18.85; H111 8.47 3.12 18.78; H112 9.12 3.79 20.29; H113 11.38 5.47 18.94; H114 11.65 4.48 20.33; H115 12.65 4.20 18.91; O116 10.53 -0.99 17.37; C117 9.43 -1.03 18.29; C118 9.40 0.24 19.12; C119 9.51 -2.25 19.20; H120 8.50 -1.09 17.72; H121 9.31 1.12 18.49; H122 10.30 0.32 19.74; H123 8.53 0.25 19.78; H124 10.42 -2.22 19.80; H125 9.48 -3.19 18.64; H126 8.66 -2.27 19.88"}, {"state": "iPrOH", "formula": "C₃H₈O", "bonded_neighbours_Å": {"H1": "O2 0.96"}, "bader_charges_e": {"H1": 0.55, "O2": -1.11}}, {"state": "HCl", "formula": "HCl", "bonded_neighbours_Å": {"H1": "Cl2 1.28"}, "bader_charges_e": {"H1": 0.29, "Cl2": -0.29}}, {"state": "the surface without its La atom and 3 Cl", "formula": "La₂₃Cl₆₉", "other_starts_relaxed_by_dft_lie_higher_by_eV": [0.01, 0.19, 0.56], "bonded_neighbours_Å": {"Cl55": "La13 2.77, La14 2.88", "Cl73": "La21 2.77, La20 2.88", "Cl63": "La17 2.80, La16 2.80", "Cl85": "La20 2.76, La16 2.98", "Cl81": "La14 2.76, La17 2.98", "La14": "Cl81 2.76, Cl54 2.85, Cl55 2.88, Cl59 2.89, Cl82 2.90, Cl56 2.90, Cl76 2.94", "La20": "Cl85 2.76, Cl61 2.85, Cl73 2.88, Cl84 2.89, Cl68 2.89, Cl70 2.90, Cl69 2.93", "La16": "9 Cl at 2.80 to 3.09"}, "gap_eV": {"r²SCAN+rVV10": 4.16, "HSE06-D3(BJ)": 5.48}, "dipole_e_Å": 0.16, "positions_Å": "La14 18.58 9.74 15.98; La16 22.20 16.32 14.21; La20 18.58 18.67 15.98; Cl55 17.50 12.23 15.02; Cl63 20.38 14.20 14.05; Cl73 17.50 16.18 15.02; Cl81 20.50 11.62 16.61; Cl85 20.50 16.79 16.61"}, {"state": "La(OiPr)₃", "formula": "LaC₉H₂₁O₃", "bonded_neighbours_Å": {"La1": "O13 2.15, O2 2.15, O24 2.15"}, "bader_charges_e": {"La1": 2.11, "O2": -1.26, "O13": -1.26, "O24": -1.26}, "homo_lumo_gap_eV": {"r²SCAN+rVV10": 4.54, "HSE06-D3(BJ)": 5.07}, "positions_Å": "La1 9.88 9.24 8.91; O2 11.36 8.38 10.22; C3 12.25 8.11 11.27; C4 12.11 6.66 11.70; C5 11.99 9.06 12.43; H6 13.27 8.27 10.91; H7 11.10 6.48 12.07; H8 12.29 5.99 10.86; H9 12.82 6.41 12.49; H10 10.97 8.92 12.81; H11 12.69 8.89 13.25; H12 12.09 10.10 12.10; O13 8.25 10.01 10.08; C14 7.44 10.73 10.97; C15 7.72 12.22 10.84; C16 7.66 10.24 12.40; H17 6.38 10.56 10.71; H18 7.57 12.55 9.81; H19 8.76 12.42 11.12; H20 7.07 12.81 11.49; H21 8.70 10.41 12.69; H22 7.46 9.17 12.47; H23 7.01 10.77 13.10; O24 10.74 10.83 7.76; C25 11.40 12.00 7.36; C26 11.05 13.15 8.30; C27 12.90 11.76 7.30; H28 11.05 12.27 6.35; H29 11.41 12.92 9.31; H30 11.52 14.08 7.98; H31 9.97 13.29 8.35; H32 13.13 10.94 6.62; H33 13.44 12.66 6.96; H34 13.27 11.50 8.29"}, {"state": "LaCl₃", "formula": "LaCl₃", "bonded_neighbours_Å": {"La1": "Cl3 2.58, Cl4 2.58, Cl2 2.58"}, "bader_charges_e": {"La1": 2.07, "Cl4": -0.69}}]}, "run_times": ["r²SCAN+rVV10 relaxation in our DFT code, with the learned potential PET-MAD choosing the steps, 17 runs (92 to 126 atoms): 38 to 144 s each on 16 vCPUs (AMD EPYC, Intel Xeon).", "r²SCAN+rVV10 single point in our DFT code, with a search for lower electronic states, 17 runs (92 to 126 atoms): 76 to 616 s each on 16 vCPUs (AMD EPYC, Intel Xeon).", "search for low forms with the learned potential PET-MAD and D3(BJ), 9 runs (92 to 126 atoms): 737 to 2,315 s each on 16 vCPUs (AMD EPYC, Intel Xeon).", "search for low forms with the learned potential PET-MAD and D3(BJ) (96 atoms): 1,406 s on 32 vCPUs (AMD EPYC).", "rev-vdW-DF2 single point in our DFT code, with a search for lower electronic states, 5 runs (92 to 126 atoms): 58 to 217 s each on 16 vCPUs (AMD EPYC, AMD EPYC 9755).", "RPBE single point in our DFT code, with a search for lower electronic states, 5 runs (92 to 126 atoms): 40 to 137 s each on 16 vCPUs (AMD EPYC, AMD EPYC 9755).", "HSE06-D3(BJ) single point in our DFT code, with a search for lower electronic states, 3 runs (92 to 96 atoms): 18 to 22 s each on one H200.", "ωB97M-V single point in our DFT code, with a search for lower electronic states, 2 runs (96 to 126 atoms): 46 to 64 s each on one H100.", "HSE06-D3(BJ) single point in our DFT code, with a search for lower electronic states, 2 runs (116 to 126 atoms): 22 to 31 s each on one H100.", "ωB97M-V single point in our DFT code, with a search for lower electronic states, 3 runs (92 to 116 atoms): 45 to 58 s each on one H200.", "search for a molecule's low forms with the learned potential OrbMol-v2, 4 runs (2 to 34 atoms): 9 to 199 s each on 8 vCPUs (AMD EPYC).", "r²SCAN+rVV10 relaxation of a molecule in our DFT code, with the learned potential OrbMol-v2 choosing the steps, 4 runs (2 to 34 atoms): 13 to 151 s each on 16 vCPUs (AMD EPYC).", "r²SCAN+rVV10 single point of a molecule in our DFT code, with a search for lower electronic states, 3 runs (2 to 12 atoms): 37 to 40 s each on 8 vCPUs (AMD EPYC).", "rev-vdW-DF2 single point of a molecule in our DFT code, with a search for lower electronic states, 3 runs (2 to 12 atoms): 21 to 26 s each on 8 vCPUs (AMD EPYC).", "RPBE single point of a molecule in our DFT code, with a search for lower electronic states, 3 runs (2 to 12 atoms): 9 to 14 s each on 8 vCPUs (AMD EPYC).", "HSE06-D3(BJ) single point of a molecule in our DFT code, with a search for lower electronic states, 3 runs (2 to 12 atoms): 17 to 32 s each on 8 vCPUs (AMD EPYC).", "a run of our DFT code that needed more memory (12 atoms): 41 s on 8 vCPUs (AMD EPYC).", "ωB97M-V single point of a molecule in our DFT code, with a search for lower electronic states (12 atoms): 16 s on one H200.", "ωB97M-V single point of a molecule in our DFT code, with a search for lower electronic states, 2 runs (2 to 4 atoms): 60 to 78 s each on 8 vCPUs (AMD EPYC).", "r²SCAN+rVV10 single point of a molecule in our DFT code, with a search for lower electronic states (34 atoms): 120 s on 16 vCPUs (Intel Xeon).", "rev-vdW-DF2 single point of a molecule in our DFT code, with a search for lower electronic states (34 atoms): 52 s on 16 vCPUs (AMD EPYC).", "RPBE single point of a molecule in our DFT code, with a search for lower electronic states (34 atoms): 33 s on 16 vCPUs (Intel Xeon 6975P-C).", "HSE06-D3(BJ) single point of a molecule in our DFT code, with a search for lower electronic states (34 atoms): 149 s on 16 vCPUs (Intel Xeon).", "a run of our DFT code that needed more memory (34 atoms): 167 s on 16 vCPUs (AMD EPYC).", "ωB97M-V single point of a molecule in our DFT code, with a search for lower electronic states (34 atoms): 31 s on one H100.", "r²SCAN+rVV10 single point of the bulk crystal in our DFT code, with a search for lower electronic states (8 atoms): 7 s on 16 vCPUs (AMD EPYC).", "rev-vdW-DF2 single point of the bulk crystal in our DFT code, with a search for lower electronic states (8 atoms): 5 s on 16 vCPUs (AMD EPYC).", "RPBE single point of the bulk crystal in our DFT code, with a search for lower electronic states (8 atoms): 5 s on 16 vCPUs (AMD EPYC).", "HSE06-D3(BJ) single point of the bulk crystal in our DFT code, with a search for lower electronic states (8 atoms): 97 s on 16 vCPUs (AMD EPYC).", "ωB97M-V single point of the bulk crystal in our DFT code, with a search for lower electronic states (8 atoms): 18 s on one H200."]}